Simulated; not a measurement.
{"material": "amorphous SiO₂/largely crystalline HfO₂ with an oxide layer of 75% Ba and 25% Ta", "family": "dipole layers between amorphous silica and largely crystalline hafnia", "design": {"dopant": "Ta", "codopant": "Ba", "share": 75}, "added_cations_1e14_per_cm2": {"Ba": 5.44, "Ta": 1.81}, "method": "Learned potentials made this structure. NEP89 quenched the two films, and PET-MAD relaxed them, and then, with every mass set to 25 u, melted the middle of the stack at 5000 K, held it at 3200 K for 4.5 ps, cooled it to 1400 K in 9 ps and then to 100 K, and relaxed it. r²SCAN at 500 eV (PAW, Γ point, dipole correction) then relaxed it for up to 12 steps, towards 0.12 eV/Å. Atoms tagged 0 stayed where the potentials put them, and those tagged 2 moved as one body. The undoped stacks' and crystalline oxides' values were calculated beforehand in the DFT code, with the same PAW files. A threshold shift is the vacuum step of a blank, which is the same stack with a layer of HfO₂, less this stack's.", "check_against_measurements": "This method missed its check: for six elements, differences between mean shifts were 0.32 V off, where 0.25 was allowed and predicting no change gives 0.44. That supports a large change's direction, and not its size. The other quantities are unchecked. No measured shift was compared for Ba.", "limits": "There is no silicon channel, gate metal or fixed charge, and the layer was put at the interface by hand. The potentials have no explicit long-range electrostatics. PET-MAD's energies favour large dipoles more than r²SCAN's do, so it probably exaggerates differences between layers. The slab's free faces can set its gap. The melt's height is fixed by an assumed volume for each oxide, which the added thickness mostly repeats.", "note": "This is one small glass. Its step scatters from glass to glass by 0.6 to 1.2 V, depending on the layer, so only the mean of many is a prediction. A state's shares are as the DFT code divides it among the atoms, and another division would give other shares.", "zero_of_the_shifts": "The blank only adds HfO₂ to HfO₂, which should shift nothing, yet its vacuum step lies 0.26 ± 0.05 V from that of the stack with no layer, for an unknown cause. So the zero of these shifts is unsure by about that much, and those from the blank were mostly more negative than the measured ones.", "threshold_shift_of_all_cells_V": {"mean": -1.09, "standard_error": 0.079, "cells": 127, "mean_from_the_stack_with_no_layer": -0.825}, "r2SCAN": {"vacuum_step_hafnia_less_silica_eV": -0.174, "slab_gap_eV": 4.11, "highest_filled_state_shares": {"O": 0.94, "Si": 0.0, "Hf": 0.06, "Ba": 0.0, "Ta": 0.0}, "lowest_empty_state_shares": {"O": 0.7, "Si": 0.21, "Hf": 0.01, "Ba": 0.07, "Ta": 0.0}, "threshold_shift_V": -1.287, "largest_force_left_eV_per_angstrom": 0.043, "dopants": {"Ba": {"effective_coordination_number": 5.37, "oxygen_bond_angstrom": 2.704, "share_of_its_oxygens_on_Si": 0.64, "share_of_its_oxygens_on_Hf": 0.29}, "Ta": {"effective_coordination_number": 4.57, "oxygen_bond_angstrom": 1.917, "share_of_its_oxygens_on_Si": 0.0, "share_of_its_oxygens_on_Hf": 0.7}}, "Si_O_Si_bridges": 44, "oxygens_on_one_Si": 8, "O_O_bonds": 0}, "structure_from_the_learned_potentials": {"cell_angstrom": [10.5, 10.5, 30.0], "elements": "O Si O O O O O O O O O O O Si Si Si O O Si Si O O O O Si Si O Si Si O Si O Si O O O O Si O Si Si O O O Si O O O O O Si O O O O O O O Si O Si O Si O O Si Si Si Si O O O Hf O O Hf Hf O O O O O O O O O O O O Hf O O O Hf O Hf O O O O O O Hf O Hf O O Hf Hf Hf O O Hf O O O Hf Hf O O O O Hf O Hf Hf O Hf O Hf O Hf O O Hf Hf O O O Hf O O O Hf O Ba Ba O O Ta O O O O Ba Ba O O O Ba Ta Ba O", "tags": "0110011100010000110011011111000110010011100000101001011000011110001100111112112222211121222111121121222111221121222211221121212211222112221112121111111111111111111", "positions_angstrom": [[9.02, 7.674, 6.195], [9.067, 9.286, 12.517], [1.805, 9.476, 9.879], [6.569, 7.898, 8.805], [5.704, 0.952, 7.847], [6.013, 8.351, 11.288], [5.576, 5.962, 10.435], [2.439, 1.629, 9.995], [7.184, 9.766, 6.258], [5.627, 4.313, 5.629], [6.888, 3.154, 7.514], [8.416, 3.884, 12.622], [9.786, 10.264, 6.155], [10.114, 6.482, 6.533], [3.222, 9.884, 6.476], [6.782, 3.162, 5.886], [9.787, 7.856, 12.834], [4.766, 6.713, 12.857], [4.653, 4.762, 6.895], [9.652, 3.538, 6.17], [6.09, 3.814, 13.671], [0.92, 7.207, 10.802], [3.261, 10.345, 8.028], [5.712, 2.508, 9.901], [7.226, 2.844, 13.177], [2.107, 7.845, 9.906], [3.214, 3.277, 11.922], [0.596, 6.895, 12.392], [9.175, 4.836, 8.792], [6.327, 1.685, 5.395], [5.993, 0.391, 6.323], [6.558, 0.008, 10.06], [5.861, 1.23, 10.91], [0.166, 2.249, 6.028], [3.303, 5.57, 6.47], [0.059, 5.317, 12.442], [5.41, 5.811, 7.861], [2.508, 6.942, 6.888], [2.013, 0.92, 12.51], [3.027, 1.79, 11.544], [7.014, 8.922, 10.1], [2.224, 7.022, 8.48], [3.272, 8.268, 6.395], [9.987, 6.098, 8.125], [8.67, 9.215, 6.686], [1.891, 0.118, 5.854], [8.437, 9.085, 10.983], [4.352, 3.371, 7.732], [10.063, 0.092, 12.476], [10.084, 5.055, 5.723], [0.534, 0.724, 6.558], [9.658, 4.226, 10.207], [1.067, 7.062, 6.176], [7.387, 10.45, 16.058], [0.492, 2.016, 14.46], [8.748, 9.251, 8.307], [8.274, 3.358, 5.314], [9.363, 3.619, 7.753], [5.638, 2.512, 8.32], [4.408, 0.842, 11.492], [7.12, 0.286, 14.49], [7.84, 1.772, 14.255], [9.823, 4.021, 11.823], [4.597, 10.316, 5.755], [0.81, 0.624, 8.187], [6.348, 6.304, 9.061], [0.5, 1.416, 13.02], [4.912, 7.131, 11.34], [2.168, 0.381, 9.077], [7.698, 5.417, 9.056], [7.917, 9.582, 13.615], [0.042, 2.558, 11.876], [4.306, 4.67, 17.537], [6.911, 8.74, 20.963], [0.295, 3.932, 20.93], [1.992, 0.756, 24.253], [2.037, 10.395, 20.589], [7.251, 0.851, 20.811], [3.74, 7.155, 24.685], [3.74, 9.962, 24.626], [7.239, 9.964, 24.633], [7.242, 1.905, 24.684], [3.741, 4.712, 24.631], [5.797, 5.804, 16.432], [8.885, 8.946, 19.339], [1.947, 0.916, 17.928], [8.981, 4.759, 22.677], [5.798, 0.892, 18.715], [8.99, 7.48, 22.87], [8.99, 0.758, 24.256], [5.489, 10.007, 22.672], [5.643, 3.727, 18.815], [3.837, 3.524, 16.116], [5.38, 10.243, 20.346], [7.28, 5.891, 20.892], [1.991, 6.006, 24.258], [8.651, 0.849, 18.607], [3.694, 8.829, 21.01], [8.98, 10.007, 22.672], [2.598, 9.657, 15.822], [7.239, 4.714, 24.639], [5.49, 4.758, 22.676], [5.492, 0.757, 24.257], [3.626, 6.763, 17.505], [7.149, 2.23, 19.289], [1.638, 6.489, 19.738], [3.741, 1.903, 24.683], [0.242, 3.343, 23.158], [3.546, 7.474, 19.485], [0.192, 7.756, 19.338], [1.988, 4.754, 22.675], [5.279, 8.34, 15.454], [3.743, 8.592, 23.155], [1.992, 2.228, 22.866], [5.491, 7.48, 22.872], [1.988, 10.003, 22.67], [8.682, 9.751, 17.369], [8.93, 4.617, 20.477], [0.239, 9.962, 24.623], [0.242, 7.155, 24.683], [10.459, 8.38, 17.424], [4.924, 8.883, 18.65], [0.242, 8.592, 23.154], [2.648, 4.22, 18.601], [7.241, 3.348, 23.16], [7.388, 7.405, 19.599], [7.242, 7.156, 24.686], [3.742, 3.343, 23.157], [3.84, 3.551, 21.086], [9.1, 10.497, 20.62], [0.243, 1.903, 24.682], [8.99, 6.009, 24.261], [5.493, 2.23, 22.872], [3.803, 6.007, 20.813], [5.493, 4.856, 20.587], [5.492, 6.008, 24.262], [8.991, 2.231, 22.869], [0.24, 4.713, 24.629], [1.972, 9.0, 18.95], [2.221, 4.619, 20.492], [3.711, 0.834, 20.521], [1.991, 7.477, 22.868], [0.321, 0.936, 20.515], [7.24, 8.597, 23.158], [6.989, 1.78, 11.908], [0.203, 2.647, 17.107], [4.498, 1.007, 16.536], [7.325, 8.003, 17.541], [5.57, 0.373, 14.181], [5.438, 7.571, 17.059], [3.532, 7.696, 10.686], [10.271, 0.15, 16.46], [1.833, 7.071, 13.335], [7.197, 3.44, 21.003], [3.296, 4.713, 13.852], [3.607, 9.157, 13.525], [8.692, 3.537, 18.832], [9.256, 6.344, 19.427], [0.259, 8.858, 21.036], [6.948, 6.213, 14.095], [1.377, 9.857, 17.134], [9.195, 0.889, 9.736], [5.581, 6.47, 19.129]]}, "structure_after_r2SCAN": {"cell_angstrom": [10.5, 10.5, 30.0], "elements": "O Si O O O O O O O O O O O Si Si Si O O Si Si O O O O Si Si O Si Si O Si O Si O O O O Si O Si Si O O O Si O O O O O Si O O O O O O O Si O Si O Si O O Si Si Si Si O O O Hf O O Hf Hf O O O O O O O O O O O O Hf O O O Hf O Hf O O O O O O Hf O Hf O O Hf Hf Hf O O Hf O O O Hf Hf O O O O Hf O Hf Hf O Hf O Hf O Hf O O Hf Hf O O O Hf O O O Hf O Ba Ba O O Ta O O O O Ba Ba O O O Ba Ta Ba O", "tags": "0110011100010000110011011111000110010011100000101001011000011110001100111112112222211121222111121121222111221121222211221121212211222112221112121111111111111111111", "positions_angstrom": [[9.02, 7.674, 6.195], [9.1, 9.197, 12.468], [1.826, 9.463, 9.872], [6.569, 7.898, 8.805], [5.704, 0.952, 7.847], [6.04, 8.326, 11.28], [5.588, 5.935, 10.426], [2.46, 1.62, 9.996], [7.184, 9.766, 6.258], [5.627, 4.313, 5.629], [6.888, 3.154, 7.514], [8.487, 3.762, 12.668], [9.786, 10.264, 6.155], [10.114, 6.482, 6.533], [3.222, 9.884, 6.476], [6.782, 3.162, 5.886], [9.833, 7.78, 12.794], [4.823, 6.658, 12.846], [4.653, 4.762, 6.895], [9.652, 3.538, 6.17], [6.132, 3.72, 13.628], [0.97, 7.166, 10.805], [3.261, 10.345, 8.028], [5.73, 2.487, 9.899], [7.271, 2.729, 13.188], [2.139, 7.834, 9.914], [3.221, 3.224, 11.958], [0.643, 6.813, 12.383], [9.175, 4.836, 8.792], [6.327, 1.685, 5.395], [5.993, 0.391, 6.323], [6.584, -0.017, 10.038], [5.889, 1.197, 10.896], [0.166, 2.249, 6.028], [3.303, 5.57, 6.47], [0.085, 5.249, 12.41], [5.41, 5.811, 7.861], [2.508, 6.942, 6.888], [2.039, 0.836, 12.478], [3.052, 1.744, 11.55], [7.034, 8.899, 10.09], [2.224, 7.022, 8.48], [3.272, 8.268, 6.395], [9.987, 6.098, 8.125], [8.67, 9.215, 6.686], [1.891, 0.118, 5.854], [8.467, 9.019, 10.942], [4.352, 3.371, 7.732], [10.085, 0.01, 12.394], [10.084, 5.055, 5.723], [0.534, 0.724, 6.558], [9.634, 4.182, 10.205], [1.067, 7.062, 6.176], [7.438, 10.173, 16.02], [0.471, 1.811, 14.455], [8.748, 9.251, 8.307], [8.274, 3.358, 5.314], [9.363, 3.619, 7.753], [5.638, 2.512, 8.32], [4.438, 0.811, 11.476], [7.138, 0.12, 14.49], [7.825, 1.626, 14.265], [9.856, 3.943, 11.816], [4.597, 10.316, 5.755], [0.81, 0.624, 8.187], [6.348, 6.304, 9.061], [0.521, 1.307, 12.985], [4.946, 7.103, 11.34], [2.168, 0.381, 9.077], [7.698, 5.417, 9.056], [7.942, 9.476, 13.551], [0.09, 2.484, 11.854], [4.323, 4.252, 17.494], [6.902, 8.215, 20.904], [0.268, 3.44, 20.858], [1.967, 0.224, 24.204], [2.016, 9.887, 20.546], [7.234, 0.348, 20.79], [3.716, 6.622, 24.635], [3.716, 9.429, 24.576], [7.215, 9.431, 24.584], [7.218, 1.373, 24.634], [3.716, 4.18, 24.581], [5.739, 5.446, 16.31], [8.854, 8.451, 19.265], [1.908, 0.424, 18.006], [8.956, 4.227, 22.628], [5.811, 0.363, 18.691], [8.965, 6.948, 22.82], [8.966, 0.226, 24.206], [5.465, 9.475, 22.622], [5.628, 3.223, 18.738], [3.868, 3.156, 16.04], [5.368, 9.739, 20.339], [7.242, 5.4, 20.827], [1.967, 5.474, 24.208], [8.662, 0.374, 18.591], [3.664, 8.312, 20.965], [8.955, 9.475, 22.622], [2.599, 9.304, 15.813], [7.214, 4.182, 24.589], [5.465, 4.226, 22.627], [5.468, 0.225, 24.208], [3.579, 6.329, 17.439], [7.139, 1.728, 19.259], [1.602, 5.982, 19.684], [3.716, 1.37, 24.634], [0.217, 2.811, 23.108], [3.508, 6.965, 19.453], [0.164, 7.26, 19.271], [1.964, 4.222, 22.626], [5.246, 8.052, 15.44], [3.718, 8.06, 23.105], [1.967, 1.696, 22.816], [5.466, 6.947, 22.822], [1.964, 9.471, 22.621], [8.67, 9.324, 17.322], [8.898, 4.133, 20.436], [0.214, 9.43, 24.574], [0.217, 6.622, 24.634], [10.431, 7.93, 17.357], [4.895, 8.389, 18.632], [0.217, 8.059, 23.104], [2.665, 3.753, 18.543], [7.216, 2.816, 23.111], [7.355, 6.899, 19.522], [7.218, 6.624, 24.636], [3.717, 2.811, 23.108], [3.818, 3.046, 21.024], [9.075, 9.971, 20.593], [0.218, 1.371, 24.633], [8.965, 5.476, 24.211], [5.469, 1.698, 22.822], [3.78, 5.503, 20.775], [5.46, 4.341, 20.54], [5.467, 5.475, 24.212], [8.966, 1.699, 22.82], [0.215, 4.18, 24.579], [1.943, 8.49, 18.902], [2.196, 4.118, 20.442], [3.699, 0.314, 20.504], [1.966, 6.945, 22.818], [0.293, 0.414, 20.519], [7.216, 8.065, 23.108], [7.046, 1.712, 11.881], [0.195, 2.222, 17.166], [4.444, 0.662, 16.606], [7.282, 7.574, 17.453], [5.585, 0.193, 14.195], [5.373, 7.192, 17.006], [3.567, 7.686, 10.685], [10.279, -0.271, 16.43], [1.868, 6.967, 13.344], [7.173, 2.94, 20.955], [3.455, 4.634, 13.909], [3.636, 9.041, 13.517], [8.654, 3.065, 18.79], [9.224, 5.858, 19.378], [0.224, 8.333, 20.978], [7.009, 6.094, 14.106], [1.36, 9.405, 17.118], [9.206, 0.882, 9.784], [5.538, 5.951, 19.045]]}, "run_times": ["melt and quench of 2 cells with the learned potential PET-MAD, 64 runs (163 atoms): 2,052 to 5,131 s each on 4 vCPUs (AMD EPYC, Intel Xeon).", "r²SCAN relaxation, 128 runs (163 atoms): 124 to 1,197 s each on 16 vCPUs (AMD EPYC, Intel Xeon).", "HSE06 single point, 4 runs (163 atoms): 412 to 1,347 s each on 16 vCPUs (AMD EPYC, Intel Xeon)."]}